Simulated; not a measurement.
{"formula": "Y3Pt8Au", "space_group": "R3m", "property": "Mössbauer parameters", "of": {"nucleus": "197Au"}, "method": {"name": "r²SCAN", "program": "dft", "known_error": "Those of linear gold(I) were 11 to 38% too small, and those of square-planar gold(III) up to 1.9 mm/s off, most of all where the measured one is near zero."}, "notes": ["Spin–orbit coupling is left out, which can move the gradients at and beside Pt and Au. In our tests it moved some heavy elements' by next to nothing, and Bi's in Bi₂Se₃ by over half."], "structure": {"cell": {"a": 5.365, "c": 26.41}, "sites": [["Y", "3a", 0, 0, 0], ["Y", "3a", 0, 0, 0.1308], ["Y", "3a", 0, 0, 0.5204], ["Pt", "3a", 0, 0, 0.3207], ["Pt", "3a", 0, 0, 0.8207], ["Pt", "9b", 0.1664, 0.8336, 0.4053], ["Pt", "9b", 0.1685, 0.8315, 0.9029], ["Au", "3a", 0, 0, 0.6382]], "relaxed_in": "r²SCAN", "starting_structure": "a calculated one from the Alexandria database"}, "values": {"sites": {"Au": {"isomer_shift_mm_per_s": null, "quadrupole_splitting_mm_per_s": -0.14, "Vzz_1e21_V_per_m2": -1.36, "asymmetry": 0, "Vzz_axis": "along c (towards a neighbouring Y)"}}}, "ground_state": {"method": "r²SCAN", "program": "dft", "energy_above_hull_meV_per_atom": 15, "magnetic_order": "none"}, "notes_on_the_results": {"notes": ["The parameters are for atoms at rest. Velocities are for the γ ray of 77.3 keV. The splitting has the sign of eQVzz, for the ground level's tabulated quadrupole moment Q of +547 mb (Stone, IAEA, INDC(NDS)-0833, 2021).", "At Au the isomer shift comes out as +1.86 mm/s.", "By Löwdin's projections in the DFT code, Au's d orbitals hold 9.71 electrons, and dxy + dx²−y² − (dxz + dyz)/2 − dz² is +0.01, with z along the axis of Vzz. These counts move charge from anions to cations, so they compare only between sites with like neighbours, and to about 0.03 electron. A positive imbalance makes Vzz more positive, but uneven p orbitals, which aren't counted, often outweigh it.", "The isomer shift is against a source in Pt, from the density at the nucleus by a straight line that is fitted to the measured shifts of 12 sites. It misses those by nearly a fifth of their range, so the shift isn't given as a value."]}, "run_times": {"this_property": ["r²SCAN single point with electric field gradients (12 atoms, 864 k-points): 80 s on 4 vCPUs (Intel Xeon).", "r²SCAN single point with electric field gradients on a coarser k-mesh as a check (12 atoms, 500 k-points): 67 s on 4 vCPUs (Intel Xeon).", "r²SCAN single point (12 atoms, 500 k-points): 89 s on 4 vCPUs (Intel Xeon).", "Together these used 16 vCPU-minutes."]}}